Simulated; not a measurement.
{"material": "amorphous SiO₂/largely crystalline HfO₂ with an oxide layer of 75% Dy and 25% Gd", "family": "dipole layers between amorphous silica and largely crystalline hafnia", "design": {"dopant": "Gd", "codopant": "Dy", "share": 75}, "added_cations_1e14_per_cm2": {"Dy": 5.44, "Gd": 1.81}, "method": "Learned potentials made this structure. NEP89 quenched the two films, and PET-MAD relaxed them, and then, with every mass set to 25 u, melted the middle of the stack at 5000 K, held it at 3200 K for 4.5 ps, cooled it to 1400 K in 9 ps and then to 100 K, and relaxed it. r²SCAN in VASP at 420 eV (PAW, Γ point, dipole correction) then relaxed it for up to 12 steps, towards 0.12 eV/Å. Atoms tagged 0 stayed where the potentials put them, and those tagged 2 moved as one body. A threshold shift is the vacuum step of a blank, which is the same stack with a layer of HfO₂, less this stack's. The learned potential is poor for open 4f shells, so it melted Y in place of Dy, and only the DFT relaxation tells the two apart. There Dy is trivalent, with its 4f electrons held in the core, so their levels are left out of the gap. The learned potential is poor for open 4f shells, so it melted Y in place of Gd, and only the DFT relaxation tells the two apart. There Gd is trivalent, with its 4f electrons held in the core, so their levels are left out of the gap. Our DFT code has no PAW file of Eu, Gd or Yb with 4f in the core, so VASP calculated these cells. The undoped ones are our DFT code's.", "check_against_measurements": "This method missed its check: for six elements, differences between mean shifts were 0.32 V off, where 0.25 was allowed and predicting no change gives 0.44. That supports a large change's direction, and not its size. The other quantities are unchecked. Measured with Dy alone, in other stacks: about −0.25 V from a 1 nm cap, of which an unknown share reached the interface (Van Elshocht et al., Journal of Vacuum Science and Technology B 27, 209, 2009). Measured with Gd alone, in other stacks: about −0.35 V from a cap of unknown dose, though +0.11 V without the gate's silicon overlayer (Caraveo-Frescas et al., Applied Physics Letters, 2012).", "limits": "There is no silicon channel, gate metal or fixed charge, and the layer was put at the interface by hand. The potentials have no explicit long-range electrostatics. PET-MAD's energies favour large dipoles more than r²SCAN's do, so it probably exaggerates differences between layers. The slab's free faces can set its gap. The melt's height is fixed by an assumed volume for each oxide, which the added thickness mostly repeats.", "note": "This is one small glass. Its step scatters from glass to glass by 0.6 to 1.2 V, depending on the layer, so only the mean of many is a prediction. A state's shares are of its weight inside VASP's PAW spheres, and another division would give other shares.", "caution": "Some of these results are doubtful; see the notes after them.", "zero_of_the_shifts": "The blank only adds HfO₂ to HfO₂, which should shift nothing, yet its vacuum step lies 0.26 ± 0.05 V from that of the stack with no layer, for an unknown cause. So the zero of these shifts is unsure by about that much, and those from the blank were mostly more negative than the measured ones.", "threshold_shift_of_all_cells_V": {"mean": -0.451, "standard_error": 0.075, "cells": 128, "mean_from_the_stack_with_no_layer": -0.186}, "r2SCAN": {"vacuum_step_hafnia_less_silica_eV": -1.298, "slab_gap_eV": 4.175, "highest_filled_state_shares": {"O": 0.91, "Si": 0.0, "Hf": 0.02, "Dy": 0.06, "Gd": 0.01}, "lowest_empty_state_shares": {"O": 0.15, "Si": 0.0, "Hf": 0.85, "Dy": 0.0, "Gd": 0.0}, "threshold_shift_V": -0.598, "largest_force_left_eV_per_angstrom": 0.073, "dopants": {"Dy": {"effective_coordination_number": 5.38, "oxygen_bond_angstrom": 2.274, "share_of_its_oxygens_on_Si": 0.44, "share_of_its_oxygens_on_Hf": 0.52}, "Gd": {"effective_coordination_number": 5.61, "oxygen_bond_angstrom": 2.286, "share_of_its_oxygens_on_Si": 0.17, "share_of_its_oxygens_on_Hf": 0.83}}, "Si_O_Si_bridges": 44, "oxygens_on_one_Si": 8, "O_O_bonds": 0}, "structure_from_the_learned_potentials": {"cell_angstrom": [10.5, 10.5, 29.0], "elements": "O O O O Si Si O Si Si Si Si O O Si O O O O Si O O O Si O O O Si Si O Si Si Si Si O O O O Si O O O Si O Si O O O O Si O O O O O O Si Si O Si O O O O O Si O O O O Si O O Hf O O O O O O O O O O O O O O Hf O Hf O Hf O O Hf O O O O O Hf Hf O Hf O O O O O Hf O Hf Hf Hf O Hf O Hf O Hf O O O O O O Hf Hf Hf O Hf O O O Hf Hf Hf O O O O Hf Hf O O Dy O O Gd O Dy O Dy Gd O Dy Dy O O Dy O O O O", "tags": "11100110101111110100100100100100010101110111101110000011010011101010010111211112112221122211221212112121222222211222121212121112221211212112111211111111111111111111", "positions_angstrom": [[1.354, 3.497, 10.637], [0.084, 5.136, 14.494], [3.907, 3.475, 11.074], [1.158, 9.436, 7.182], [10.282, 9.322, 7.989], [4.724, 4.819, 10.64], [3.355, 10.003, 12.938], [3.871, 9.848, 6.497], [2.474, 3.348, 11.814], [7.702, 5.45, 6.448], [3.977, 0.132, 9.385], [3.829, 6.14, 11.004], [1.207, 6.12, 10.762], [10.058, 9.454, 13.22], [4.984, 8.028, 13.374], [2.329, 4.754, 12.702], [6.388, 6.367, 6.249], [10.244, 9.536, 9.595], [8.786, 3.986, 8.841], [4.925, 8.612, 6.327], [10.196, 4.732, 9.046], [4.45, 1.598, 8.818], [5.206, 7.167, 7.01], [8.235, 0.792, 10.386], [5.641, 7.363, 8.575], [8.546, 9.056, 5.409], [3.469, 8.531, 13.55], [4.771, 2.083, 7.305], [7.656, 3.997, 5.714], [1.115, 4.828, 9.734], [1.164, 9.407, 5.571], [3.706, 4.853, 7.905], [9.131, 0.048, 5.812], [4.882, 4.787, 9.041], [3.899, 6.18, 6.969], [8.286, 3.41, 10.266], [9.299, 10.493, 7.441], [6.189, 3.808, 12.801], [9.497, 10.387, 14.463], [6.06, 4.855, 11.523], [9.624, 7.906, 7.528], [8.813, 9.777, 10.379], [2.438, 7.412, 12.834], [8.113, 2.138, 11.307], [6.641, 10.08, 13.172], [0.422, 7.996, 5.163], [2.8, 0.263, 10.519], [5.22, 9.735, 9.909], [6.201, 8.439, 9.745], [3.931, 3.467, 7.073], [6.352, 2.299, 7.173], [4.395, 0.877, 6.262], [0.125, 0.099, 5.105], [2.744, 9.601, 5.312], [6.606, 2.348, 12.059], [2.273, 0.344, 12.071], [9.46, 7.758, 5.893], [0.876, 10.143, 12.499], [7.792, 2.586, 6.519], [8.871, 6.288, 5.672], [7.511, 4.152, 13.653], [9.045, 1.956, 12.579], [6.372, 7.904, 11.283], [8.246, 1.367, 5.53], [6.48, 8.537, 12.799], [8.867, 2.793, 7.73], [2.281, 1.915, 12.519], [2.251, 5.004, 8.604], [7.91, 5.144, 8.054], [2.442, 6.14, 11.817], [3.472, 9.816, 8.085], [7.731, 8.933, 9.481], [2.163, 2.406, 18.251], [5.725, 7.886, 17.927], [1.495, 9.429, 23.892], [5.862, 5.928, 16.168], [2.908, 7.729, 18.277], [4.908, 3.784, 13.757], [3.486, 3.98, 18.139], [6.738, 5.931, 23.895], [3.145, 9.452, 20.222], [3.094, 2.383, 20.198], [1.81, 7.679, 22.075], [9.553, 9.434, 23.842], [9.549, 5.938, 23.85], [8.625, 0.509, 18.044], [1.303, 2.446, 16.417], [5.59, 0.681, 23.463], [4.34, 4.188, 21.882], [8.182, 5.934, 22.373], [8.352, 9.455, 20.205], [4.502, 7.66, 19.667], [4.34, 0.681, 21.877], [7.065, 4.183, 22.079], [7.049, 5.868, 17.801], [7.064, 0.682, 22.079], [3.248, 5.866, 20.108], [4.296, 5.941, 23.84], [8.459, 5.922, 20.299], [8.558, 4.367, 18.125], [5.594, 4.183, 23.467], [4.647, 0.721, 19.753], [7.064, 7.683, 22.081], [4.758, 4.135, 19.742], [1.813, 0.681, 22.075], [9.592, 0.683, 21.889], [9.552, 2.432, 23.844], [6.738, 9.433, 23.895], [1.81, 4.185, 22.069], [2.928, 9.43, 22.359], [4.297, 9.434, 23.832], [9.643, 0.558, 19.793], [1.927, 9.542, 18.49], [0.347, 0.681, 23.47], [9.591, 4.185, 21.89], [5.589, 7.682, 23.467], [2.915, 5.471, 16.276], [0.348, 4.182, 23.47], [8.475, 6.068, 16.025], [0.345, 7.68, 23.473], [6.072, 3.98, 17.88], [1.494, 5.928, 23.893], [0.58, 6.444, 16.964], [1.494, 2.435, 23.886], [5.768, 5.936, 19.532], [8.792, 2.39, 16.116], [7.181, 2.281, 17.488], [2.93, 5.933, 22.362], [8.18, 9.433, 22.371], [4.297, 2.434, 23.831], [9.702, 4.375, 19.788], [6.738, 2.432, 23.891], [5.651, 9.392, 19.942], [6.057, 0.682, 18.162], [8.182, 2.432, 22.369], [9.664, 7.607, 19.841], [2.929, 2.434, 22.357], [6.178, 2.215, 15.839], [8.933, 2.45, 20.159], [9.592, 7.68, 21.889], [0.388, 9.238, 19.762], [2.102, 5.782, 18.21], [7.074, 9.436, 18.405], [4.339, 7.681, 21.879], [3.262, 0.62, 18.142], [7.613, 1.35, 14.134], [0.478, 6.151, 19.656], [0.614, 9.349, 16.915], [10.34, 0.86, 16.382], [3.245, 8.333, 15.121], [8.691, 5.895, 13.812], [10.295, 8.007, 13.997], [1.621, 6.586, 15.018], [4.733, 4.106, 15.925], [9.058, 9.223, 11.914], [10.093, 4.309, 16.41], [9.307, 8.136, 16.177], [0.803, 3.972, 18.536], [8.423, 7.652, 18.246], [5.627, 7.988, 15.659], [0.732, 1.014, 18.678], [7.343, 9.19, 16.347], [7.342, 7.624, 13.838], [5.714, 2.425, 20.02]]}, "structure_after_r2SCAN": {"cell_angstrom": [10.5, 10.5, 29.0], "elements": "O O O O Si Si O Si Si Si Si O O Si O O O O Si O O O Si O O O Si Si O Si Si Si Si O O O O Si O O O Si O Si O O O O Si O O O O O O Si Si O Si O O O O O Si O O O O Si O O Hf O O O O O O O O O O O O O O Hf O Hf O Hf O O Hf O O O O O Hf Hf O Hf O O O O O Hf O Hf Hf Hf O Hf O Hf O Hf O O O O O O Hf Hf Hf O Hf O O O Hf Hf Hf O O O O Hf Hf O O Dy O O Gd O Dy O Dy Gd O Dy Dy O O Dy O O O O", "tags": "11100110101111110100100100100100010101110111101110000011010011101010010111211112112221122211221212112121222222211222121212121112221211212112111211111111111111111111", "positions_angstrom": [[1.276, 3.556, 10.676], [0.043, 4.895, 14.217], [3.82, 3.498, 10.967], [1.158, 9.436, 7.182], [10.282, 9.322, 7.989], [4.728, 4.8, 10.593], [3.289, 10.052, 13.072], [3.871, 9.848, 6.497], [2.443, 3.381, 11.811], [7.702, 5.45, 6.448], [3.998, 0.124, 9.389], [3.887, 6.162, 10.934], [1.23, 6.18, 10.686], [10.091, 9.268, 13.056], [4.974, 8.039, 13.234], [2.372, 4.845, 12.656], [6.388, 6.367, 6.249], [10.284, 9.514, 9.581], [8.786, 3.986, 8.841], [4.925, 8.612, 6.327], [10.186, 4.757, 9.018], [4.45, 1.598, 8.818], [5.206, 7.167, 7.01], [8.323, 0.768, 10.298], [5.641, 7.363, 8.575], [8.546, 9.056, 5.409], [3.47, 8.526, 13.526], [4.771, 2.083, 7.305], [7.656, 3.997, 5.714], [1.097, 4.853, 9.715], [1.164, 9.407, 5.571], [3.706, 4.853, 7.905], [9.131, 0.048, 5.812], [4.918, 4.78, 9.001], [3.899, 6.18, 6.969], [8.316, 3.409, 10.268], [9.299, 10.493, 7.441], [6.112, 3.566, 12.69], [9.469, 10.138, 14.302], [6.045, 4.731, 11.508], [9.624, 7.906, 7.528], [8.829, 9.736, 10.306], [2.453, 7.492, 12.694], [8.155, 2.081, 11.237], [6.739, 9.943, 13.004], [0.422, 7.996, 5.163], [2.86, 0.242, 10.558], [5.24, 9.719, 9.906], [6.217, 8.426, 9.702], [3.931, 3.467, 7.073], [6.352, 2.299, 7.173], [4.395, 0.877, 6.262], [0.125, 0.099, 5.105], [2.744, 9.601, 5.312], [6.609, 2.187, 11.893], [2.269, 0.348, 12.083], [9.46, 7.758, 5.893], [0.865, 10.092, 12.394], [7.792, 2.586, 6.519], [8.871, 6.288, 5.672], [7.358, 3.892, 13.662], [9.07, 1.929, 12.523], [6.413, 7.781, 11.179], [8.246, 1.367, 5.53], [6.514, 8.404, 12.689], [8.867, 2.793, 7.73], [2.233, 1.935, 12.495], [2.251, 5.004, 8.604], [7.91, 5.144, 8.054], [2.484, 6.212, 11.709], [3.472, 9.816, 8.085], [7.729, 8.939, 9.4], [2.257, 2.07, 17.971], [5.807, 7.541, 17.71], [1.603, 9.073, 23.573], [5.888, 5.614, 15.958], [2.967, 7.374, 18.016], [4.769, 3.446, 13.537], [3.554, 3.657, 17.866], [6.846, 5.574, 23.576], [3.226, 9.115, 19.913], [3.199, 2.033, 19.897], [1.918, 7.322, 21.756], [9.661, 9.078, 23.523], [9.657, 5.582, 23.53], [8.706, 0.143, 17.784], [1.44, 2.156, 16.139], [5.698, 0.325, 23.144], [4.448, 3.832, 21.563], [8.29, 5.578, 22.054], [8.452, 9.098, 19.923], [4.566, 7.318, 19.39], [4.448, 0.325, 21.558], [7.174, 3.827, 21.76], [7.12, 5.551, 17.556], [7.173, 0.326, 21.76], [3.326, 5.513, 19.82], [4.404, 5.585, 23.521], [8.555, 5.582, 19.998], [8.642, 4.081, 17.844], [5.702, 3.826, 23.147], [4.72, 0.367, 19.453], [7.172, 7.327, 21.762], [4.845, 3.797, 19.454], [1.921, 0.325, 21.756], [9.7, 0.326, 21.57], [9.66, 2.076, 23.524], [6.847, 9.077, 23.576], [1.918, 3.829, 21.75], [3.036, 9.074, 22.04], [4.405, 9.077, 23.513], [9.742, 0.193, 19.493], [2.012, 9.194, 18.178], [0.455, 0.324, 23.151], [9.699, 3.829, 21.571], [5.698, 7.326, 23.148], [2.922, 5.163, 16.002], [0.456, 3.825, 23.151], [8.491, 5.784, 15.773], [0.453, 7.323, 23.154], [6.165, 3.669, 17.658], [1.602, 5.571, 23.574], [0.621, 6.096, 16.7], [1.603, 2.078, 23.567], [5.835, 5.604, 19.28], [8.839, 2.095, 15.944], [7.248, 1.953, 17.315], [3.038, 5.576, 22.042], [8.288, 9.076, 22.052], [4.405, 2.077, 23.512], [9.785, 4.03, 19.486], [6.847, 2.076, 23.571], [5.723, 9.05, 19.684], [6.139, 0.323, 17.916], [8.29, 2.076, 22.05], [9.756, 7.257, 19.538], [3.037, 2.078, 22.038], [6.234, 1.883, 15.681], [9.016, 2.096, 19.828], [9.7, 7.323, 21.57], [0.469, 8.885, 19.437], [2.157, 5.442, 17.935], [7.148, 9.091, 18.174], [4.447, 7.325, 21.56], [3.339, 0.273, 17.838], [7.648, 1.157, 14.026], [0.555, 5.799, 19.354], [0.676, 9.004, 16.649], [10.449, 0.57, 16.13], [3.289, 8.12, 15.061], [8.612, 5.596, 13.606], [10.345, 7.8, 13.763], [1.633, 6.301, 14.763], [4.75, 3.773, 15.728], [9.055, 9.099, 11.793], [10.144, 4.017, 16.131], [9.308, 7.873, 15.896], [0.881, 3.61, 18.266], [8.49, 7.323, 17.973], [5.633, 7.674, 15.487], [0.835, 0.682, 18.404], [7.361, 8.876, 16.127], [7.316, 7.401, 13.698], [5.8, 2.079, 19.693]]}, "notes_on_the_results": {"known_limit": "Where our DFT code holds a lanthanide's 4f shell in the core, it uses pslibrary's PAW files with an added f projector. That projector was set by agreement with VASP, so a repeat in VASP isn't wholly independent. "}, "run_times": ["melt and quench of 2 cells with the learned potential PET-MAD, 64 runs (164 atoms): 3,601 to 6,739 s each on 4 vCPUs (AMD EPYC).", "r²SCAN relaxation in VASP, 128 runs (164 atoms): 1,107 to 6,938 s each on 16 vCPUs (AMD EPYC, Intel Xeon).", "HSE06 single point in VASP, 4 runs (164 atoms): 1,391 to 2,169 s each on 16 vCPUs (AMD EPYC, Intel Xeon)."]}